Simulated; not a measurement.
{"formula": "CsGa2PaBr8", "space_group": "P-1", "property": "electric field gradients and quadrupole couplings", "method": {"name": "r²SCAN+rVV10", "program": "dft", "known_error": "In our tests on 74 crystals, 83 quadrupole couplings of various elements lay typically 10% from the measured ones, and within 25% four times in five, though small ones can be far off."}, "notes": ["The gradients are for atoms at rest. Vzz is the tensor's principal value of largest size. A coupling is the size of eQVzz/h, for the isotope's tabulated quadrupole moment Q (Stone, IAEA, INDC(NDS)-0833, 2021). A site's number counts its element's sites in the structure's order. The gradients are calculated with harder PAW data than usual, which can change the gradients at elements other than Pa by about a tenth.", "Spin–orbit coupling is left out, which can move the gradients at and beside Pa. In our tests it moved some heavy elements' by next to nothing, and Bi's in Bi₂Se₃ by over half.", "The remaining notes are on the crystal's structure and ground state.", "Few compounds of Pa have been made, so a missing competing phase is likelier than usual.", "Where empty 5f levels set the gap, that in r²SCAN+rVV10 can be far narrower than a hybrid functional's, and we haven't tested it against measurement.", "With spin–orbit coupling a gap in r²SCAN+rVV10 is usually too narrow, so it needn't be nearer the real one than the gap without."], "caution": "Some of these results are doubtful; see the notes after them.", "values": {"sites": {"Cs": {"Vzz_1e21_V_per_m2": 5.47, "asymmetry": 0.61, "isotope": "133Cs", "quadrupole_coupling_size_MHz": 0.454, "highest_NQR_line_MHz": 0.094}, "Ga": {"Vzz_1e21_V_per_m2": 8.43, "asymmetry": 0.71, "isotope": "69Ga", "quadrupole_coupling_size_MHz": 34.8, "highest_NQR_line_MHz": 18.8}, "Pa": {"Vzz_1e21_V_per_m2": -12.4, "asymmetry": 0.51, "Vzz_axis": "at 37° to its shortest bond (to Br)"}, "Br1": {"Vzz_1e21_V_per_m2": 8.55, "asymmetry": 0.65, "isotope": "79Br", "quadrupole_coupling_size_MHz": 63.8, "highest_NQR_line_MHz": 34.1}, "Br2": {"Vzz_1e21_V_per_m2": 9.01, "asymmetry": 0.42, "isotope": "79Br", "quadrupole_coupling_size_MHz": 67.2, "highest_NQR_line_MHz": 34.6}, "Br3": {"Vzz_1e21_V_per_m2": 6.4, "asymmetry": 0.61, "isotope": "79Br", "quadrupole_coupling_size_MHz": 47.8, "highest_NQR_line_MHz": 25.3}, "Br4": {"Vzz_1e21_V_per_m2": 7.77, "asymmetry": 0.85, "isotope": "79Br", "quadrupole_coupling_size_MHz": 58.0, "highest_NQR_line_MHz": 32.3}}}, "structure": {"cell": {"a": 7.121, "b": 6.92, "c": 9.432, "alpha": 67.13, "beta": 85.09, "gamma": 87.74}, "sites": [["Cs", "1a", 0, 0, 0], ["Ga", "2i", 0.5138, 0.424, 0.2267], ["Pa", "1b", 0, 0, 0.5], ["Br", "2i", 0.0403, 0.3477, 0.227], ["Br", "2i", 0.225, 0.7754, 0.3755], ["Br", "2i", 0.2909, 0.1268, 0.6048], ["Br", "2i", 0.4706, 0.7719, -0.0302]], "relaxed_in": "r²SCAN+rVV10", "starting_structure": "a calculated one from the Alexandria database"}, "ground_state": {"method": "r²SCAN+rVV10", "program": "dft", "energy_above_hull_meV_per_atom": 102, "magnetic_order": "none"}, "notes_on_the_results": {"notes": ["Where the asymmetry is near 1, Vzz's sign and axis say little.", "The remaining notes are on the crystal's structure and ground state.", "The crystal's relaxation moved far from the starting structure."]}, "run_times": {"this_property": ["r²SCAN+rVV10 single point with electric field gradients (12 atoms, 96 k-points, 800 eV cutoff): 3.5 min on 16 vCPUs (Intel Xeon)."]}}